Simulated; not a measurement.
{"formula": "Y4PdS2", "space_group": "Cmcm", "property": "electric field gradients and quadrupole couplings", "method": {"name": "r²SCAN", "program": "dft", "known_error": "In our tests on 74 crystals, none a known magnet or with a U, 83 quadrupole couplings lay typically 10% from the measured ones, but small ones can be far off, and in four salts with nearly degenerate d orbitals Fe's Mössbauer splittings were mostly 1.6 to 3 times too large."}, "notes": ["The gradients are for atoms at rest. Vzz is the tensor's principal value of largest size. A coupling is the size of eQVzz/h, for the isotope's tabulated quadrupole moment Q (Stone, IAEA, INDC(NDS)-0833, 2021). A site's number counts its element's sites in the structure's order.", "The gradients are those of the magnetic state, whose order, uneven filling of the orbitals or slight distortion can give a site a gradient or an asymmetry that the structure's symmetry forbids. Where it makes a site's atoms differ, the largest is given. An NQR line leaves out the hyperfine field of that order, which would split it."], "caution": "Some of these results are doubtful; see the notes after them.", "values": {"sites": {"Y1": {"Vzz_1e21_V_per_m2": -0.72, "asymmetry": 0.99}, "Y2": {"Vzz_1e21_V_per_m2": 0.74, "asymmetry": 0.67}, "Y3": {"Vzz_1e21_V_per_m2": 3.79, "asymmetry": 0.98}, "Pd": {"Vzz_1e21_V_per_m2": null}, "S": {"Vzz_1e21_V_per_m2": -0.22, "asymmetry": 0.28, "Vzz_axis": "at 44° to its shortest bond (to Y)", "isotope": "33S", "quadrupole_coupling_size_MHz": 0.362, "highest_NQR_line_MHz": 0.183}}}, "structure": {"cell": {"a": 3.829, "b": 12.771, "c": 13.684}, "sites": [["Y", "4a", 0, 0, 0], ["Y", "4c", 0, 0.4457, 0.25], ["Y", "8f", 0, 0.2806, 0.6234], ["Pd", "4c", 0, 0.1095, 0.25], ["S", "8f", 0, 0.3616, 0.0614]], "relaxed_in": "r²SCAN", "starting_structure": "a guess, made by putting other elements into another crystal's structure, and relaxing or resizing it with learned potentials"}, "ground_state": {"method": "r²SCAN", "program": "dft", "energy_above_hull_meV_per_atom": 8, "magnetic_order": "ferromagnetic", "kind_of_order_is_decided_in_this_method": false}, "notes_on_the_results": {"notes": ["In 10²¹ V/m², Vzz comes out as −12.6 (asymmetry 0.63) at Pd. That isn't given as a value, since it's what is left of large parts that cancel, on which our codes have disagreed.", "At S, a coarser mesh of k-points changes the gradient by 5%.", "By Löwdin's projections, S's p orbital along the axis of Vzz holds 1.57 electrons, and the two across it 1.57 each on average. These counts move charge from anions to cations, so they compare only between sites with like neighbours, and to about 0.03 electron. In our tests an imbalance of under 0.2 electron followed the gradient poorly.", "At Y1, Y2 and Y3, a coarser mesh of k-points may change the gradient by up to a quarter, or by 0.04 × 10²¹ V/m² where it is small.", "Where the asymmetry is near 1, Vzz's sign and axis say little.", "The remaining notes are on the crystal's structure and ground state.", "The magnetic order is undecided, since the lowest states are too close to rank with confidence. DFT often gives a metal weak moments that the real one lacks, so this one's may not be real."]}, "run_times": {"this_property": ["r²SCAN single point with electric field gradients, 2 runs (14 atoms, spin-polarised): 49 s (324 k-points) and 1.9 min (640 k-points) on 16 vCPUs (AMD EPYC).", "r²SCAN single point (14 atoms, 324 k-points, spin-polarised): 48 s on 16 vCPUs (AMD EPYC).", "Together these used 57 vCPU-minutes."]}}